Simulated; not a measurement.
{"formula": "Y2IrPdSi4", "space_group": "Amm2", "property": "Bader charges", "method": {"name": "r²SCAN, with Bader's analysis of the density", "program": "our DFT code", "known_error": "In our tests on over 100 crystals, our DFT code's and VASP's mean charges of an element differed by 0.01 e in the median, and by about 0.3 e at most, in perchlorates, where our DFT code's match a calculation with all the electrons."}, "notes": ["Sites are numbered by element in the order of the structure's list, and are given only where an element's atoms differ by 0.05 e or more.", "A Bader charge is not an oxidation state: in a salt it's usually smaller, and in an alloy it also counts how the atoms share the space.", "Our own script averages the atoms' charges, and gives any maximum of the density on a bond between two like atoms of a non-metal or metalloid to those atoms.", "Electrons between the atoms, as in an electride, count as an atom's unless the density has a maximum there.", "The values leave out spin–orbit coupling."], "structure": {"cell": {"a": 4.156, "b": 4.124, "c": 16.744}, "sites": [["Y", "2a", 0, 0, 0], ["Y", "2b", 0.5, 0, 0.2092], ["Ir", "2a", 0, 0, 0.7837], ["Pd", "2b", 0.5, 0, 0.4317], ["Si", "2a", 0, 0, 0.3554], ["Si", "2a", 0, 0, 0.6443], ["Si", "2b", 0.5, 0, 0.5724], ["Si", "2b", 0.5, 0, 0.8537]], "relaxed_in": "r²SCAN", "starting_structure": "a calculated one from the Open Quantum Materials Database"}, "values": {"mean_charges_e": {"Y": 1.74, "Ir": -2.62, "Pd": -1.49, "Si": 0.16}, "charges_of_unlike_sites_e": {"Si1": 0.85, "Si2": -0.36, "Si3": -0.69, "Si4": 0.83}, "mean_basin_volumes_Å3": {"Y": 15.3, "Ir": 25.9, "Pd": 21.3, "Si": 16.4}}, "ground_state": {"method": "r²SCAN", "program": "our DFT code", "energy_above_hull_meV_per_atom": 43, "magnetic_order": "none"}, "run_times": {"this_property": ["Our DFT code, r²SCAN single point with Bader charges (8 atoms, 576 k-points): 33 s on 4 vCPUs (AMD EPYC)."]}}